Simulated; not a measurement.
{"formula": "FeCr2SeS3", "space_group": "Cm", "property": "Bader charges", "method": {"name": "r²SCAN, with Bader's analysis of the density", "program": "our DFT code", "known_error": "In our tests on over 100 crystals, our DFT code's and VASP's mean charges of an element differed by 0.01 e in the median, and by about 0.3 e at most, in perchlorates, where our DFT code's match a calculation with all the electrons."}, "notes": ["Sites are numbered by element in the order of the structure's list, and are given only where an element's atoms differ by 0.05 e or more.", "A Bader charge is not an oxidation state: in a salt it's usually smaller, and in an alloy it also counts how the atoms share the space.", "Our own script averages the atoms' charges, and gives any maximum of the density on a bond between two like atoms of a non-metal or metalloid to those atoms.", "The remaining notes are on the crystal's structure and ground state.", "r²SCAN's large moments can open a gap in a chalcogenide or pnictide of Fe, Co or Ni that is really a metal, as FeSe is, though a real gap may also be over twice as wide.", "r²SCAN can choose the wrong magnetic order, or give one to a crystal that really has none."], "caution": "The crystal's structure or ground state is in some doubt; see the notes after the results.", "structure": {"cell": {"a": 13.219, "b": 3.511, "c": 6.106, "beta": 119.39}, "sites": [["Fe", "2a", 0, 0, 0], ["Cr", "2a", 0.2519, 0, 0.2832], ["Cr", "2a", 0.7305, 0, 0.7312], ["Se", "2a", 0.365, 0, 0.0497], ["S", "2a", 0.1245, 0, 0.4559], ["S", "2a", 0.6291, 0, 0.9757], ["S", "2a", 0.8585, 0, 0.5576]], "relaxed_in": "r²SCAN", "starting_structure": "a calculated one from the Alexandria database"}, "values": {"mean_charges_e": {"Fe": 1.11, "Cr": 1.36, "Se": -0.89, "S": -0.98}, "charges_of_unlike_sites_e": {"S1": -0.94, "S2": -1.05, "S3": -0.94}, "mean_basin_volumes_Å3": {"Fe": 10.9, "Cr": 9.7, "Se": 24.7, "S": 22.8}}, "ground_state": {"method": "r²SCAN", "program": "our DFT code", "energy_above_hull_meV_per_atom": null, "magnetic_order": "ferrimagnetic", "kind_of_order_is_decided_in_this_method": false}, "notes_on_the_results": {"notes": ["The remaining notes are on the crystal's structure and ground state.", "The magnetic order is undecided, since the lowest states are too close to rank with confidence.", "The gap depends on the order: in r²SCAN and on the same k-points, another state, with opposed spins and no net moment, has a gap of 0.50 eV."]}, "run_times": {"this_property": ["Our DFT code, r²SCAN single point with Bader charges (7 atoms, 768 k-points, spin-polarised): 68 s on 16 vCPUs (Intel Xeon)."]}}